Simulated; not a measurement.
{"formula": "Al2CO", "space_group": "I-42d", "property": "electronic permittivity and Born charges", "method": {"name": "HSE06 perturbation theory, with the ions held, on the structure from r²SCAN", "program": "dft", "known_error": "In our tests of HSE06 on 19 crystals without moments, the electronic permittivity was typically 2% from the measured one, and at worst 35% too low."}, "notes": ["The indices and the reflectance, at normal incidence, hold well below the gap and above the vibrations, and the polarisability is by Clausius and Mossotti's relation. A single permittivity is a mean over directions, and the single index and the reflectance follow from the mean electronic permittivity. The principal indices are listed lowest first, and the birefringence is their spread.", "Tensors have x along a and y in the plane of a and b, and a Born tensor is that of the atom at its site's listed position, with a row for each direction of the field.", "The structure's stability wasn't tested in HSE06.", "The remaining notes are on the crystal's structure and ground state.", "The gap in r²SCAN is typically 20 to 30% too narrow, by our tests."], "values": {"electronic_permittivity": 4.94, "refractive_index": 2.22, "principal_refractive_indices": [2.198, 2.236, 2.236], "birefringence": 0.039, "reflectance_below_the_gap": 0.144, "electronic_polarisability_Å3_per_formula_unit": 6.06, "electronic_permittivity_tensor": [[5.0, 0, 0], [0, 5.0, 0], [0, 0, 4.83]], "born_charges_e": [{"site": "Al", "mean": 2.59, "tensor": [[2.64, 0, 0], [0, 2.55, 0.23], [0, 0.3, 2.59]]}, {"site": "C", "mean": -2.59, "tensor": [[-2.54, 0.12, 0], [-0.12, -2.54, 0], [0, 0, -2.69]]}, {"site": "O", "mean": -2.59, "tensor": [[-2.65, -0.07, 0], [0.07, -2.65, 0], [0, 0, -2.49]]}]}, "measured": ["Measured on Al2OC (hexagonal, P63mc): refractive index 2.16 (at 589 nm, along c)."], "structure": {"cell": {"a": 4.413, "c": 9.179}, "sites": [["Al", "8d", 0.2392, 0.25, 0.125], ["C", "4a", 0, 0, 0], ["O", "4b", 0, 0, 0.5]], "relaxed_in": "r²SCAN", "starting_structure": "a calculated one from the Alexandria database"}, "ground_state": {"method": "r²SCAN", "program": "dft", "energy_above_hull_meV_per_atom": 102, "magnetic_order": "none"}, "notes_on_the_results": {"notes": ["The remaining notes are on the crystal's structure and ground state.", "Another structure of this formula, one from the Materials Project in space group Pna2_1, lies 20 meV per atom below the crystal."]}, "run_times": {"this_property": ["HSE06 single point (8 atoms, 75 k-points): 7 s on 16 vCPUs (Intel Xeon).", "HSE06 DFPT permittivity and Born charges with their ground state (8 atoms, 75 k-points, further k-points of its own for the field's response): 37 s on 16 vCPUs (Intel Xeon).", "Together these used 12 vCPU-minutes."]}}